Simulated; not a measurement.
{"formula": "Fr2Np2O7", "space_group": "C2/m", "property": "magnetic ground state among collinear orders", "method": {"name": "r²SCAN", "program": "dft", "known_error": "On compounds of Ce, Yb and the actinides in our tests, it told rightly whether a magnet has a net moment or is an antiferromagnet in 29 of 41, and gave moments to 30 of 43 that have no magnetic order."}, "notes": ["The moments are spins alone, and a site's is that within a sphere whose radius is about 0.4 of its atom's shortest bond.", "A label such as O2 counts that element's sites, in the structure's order.", "The values with spin–orbit coupling rest on a further run, with no atom moved and the spins started along c. All the others leave it out. A small change in an actinide's spin doesn't show that the coupling matters little.", "Nearly all the compounds of Fr from which the hull is built are copies of like elements' compounds, so a missing competing phase is likelier than usual.", "A partly filled 5f shell has several states in r²SCAN, and a calculation can end in one that is up to 0.1 eV per atom above the lowest, with another gap and another ranking of the magnetic orders.", "The moments on neptunium are the spins alone, without the orbital moment, which opposes the spin and is usually as large or larger. The real moments on neptunium, and their order, may be quite different, or they may vanish.", "r²SCAN puts the filled 5f levels of neptunium too high and the empty ones too low, so the real gap may be much wider than r²SCAN's, as it was by 1.5 to 2 eV in our tests of three dioxides.", "With spin–orbit coupling a gap in r²SCAN is usually too narrow, so it needn't be nearer the real one than the gap without."], "caution": "Some of these results are doubtful; see the notes after them.", "values": {"magnetic_order": "antiferromagnetic", "kind_of_order_is_decided_in_this_method": true, "net_moment_μB_per_formula_unit": 0.0, "site_moments_μB": {"Np": [0.85, -0.85], "O2": [0.04, -0.04], "O3": [0.04, -0.04]}, "with_spin_orbit": {"sizes_of_spin_moments_μB": {"Np": 0.79}}, "without_it_on_the_same_k_points": {"sizes_of_spin_moments_μB": {"Np": 0.85}}, "list_of_orders": [{"order": "the ground state's order (spins opposed in all of the Np–Np pairs at 3.59 Å, all at 4.33 Å, none at 4.39 Å and all at 7.02 Å)", "energy_meV_per_magnetic_atom": -6.7}, {"order": "spins opposed in all of the Np–Np pairs at 3.59 Å, all at 4.33 Å, none at 4.39 Å and none at 7.02 Å", "energy_meV_per_magnetic_atom": -6.7}, {"order": "spins opposed in half of the Np–Np pairs at 3.59 Å, all at 4.33 Å, all at 4.39 Å and all at 7.02 Å", "energy_meV_per_magnetic_atom": -5.0}, {"order": "spins opposed in half of the Np–Np pairs at 3.59 Å, all at 4.33 Å, all at 4.39 Å and none at 7.02 Å", "energy_meV_per_magnetic_atom": -5.0}, {"order": "parallel spins", "energy_meV_per_magnetic_atom": 0}]}, "structure": {"cell": {"a": 14.321, "b": 4.392, "c": 7.679, "beta": 113.65}, "sites": [["Fr", "4i", 0.4, 0, 0.6019], ["Np", "4i", 0.1491, 0, 0.9909], ["O", "2a", 0, 0, 0], ["O", "4i", 0.093, 0, 0.7313], ["O", "4i", 0.2041, 0, 0.2504], ["O", "4i", 0.3103, 0, 0.0026]], "relaxed_in": "r²SCAN", "starting_structure": "a guess, made by putting other elements into another crystal's structure, with its cell estimated from like compounds, by learned potentials and a fit to DFT's volumes"}, "ground_state": {"method": "r²SCAN", "program": "dft", "energy_above_hull_meV_per_atom": 0}, "notes_on_the_results": {"notes": ["By their coarse meshes of k-points, the list's energies can be several meV off.", "Spins are opposed in all of the Np–Np pairs at 3.59 Å and in all at 4.33 Å. The spins form alternating (100) layers, 2.6 to 3.9 Å apart. The pairs that O bridges at over 140° are Np–O–Np at 4.33 Å (180°), all opposed; and Np–O–Np at 4.39 Å (151°), all parallel.", "This is the lowest state found from 13 collinear starts. The list's distances and energies, per Np, are from rougher runs with fewer k-points, on the structure relaxed from parallel spins. With the full k-points, and relaxed only where that promised a gain, this state lies 6.7 meV per Np below parallel spins. Relaxing this order promised next to no gain, so its structure is the one to which the parallel start relaxed. The list leaves out further states, from −3.9 up."]}}